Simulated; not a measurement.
{"formula": "UOs3", "space_group": "Pm-3m", "property": "orbital make-up of the electronic states", "method": {"name": "r²SCAN, with Löwdin's projections of the states", "program": "our DFT code", "known_error": "In our tests on 61 crystals, our DFT code and VASP agreed within 0.05 eV on a centre and 1 point on a share nine times in ten, but another choice of orbitals often changes a share by 10 to 60% of itself, and typically moves a centre by 0.1 eV, or by 0.3 for an early metal's d and 0.7 for a metal's p."}, "notes": ["Our DFT code projects the states on free atoms' orbitals, made orthogonal by Löwdin's method, and our own script averages over energy, so counts and shares are approximate.", "A shell's centre is the mean energy of the middle 80% of its filled states, over all its element's atoms, and its marks are the means around their 10% and 90% points. Its count includes its share of the bonds, so a formally empty shell has one too.", "Energies are from the Fermi level, and states are counted down to −12 eV, or −17 for U 6d. A shell may have gaps between its marks, so its centre is a mean and needn't be a level. Weight in a distant band can pull a mark far out, and the centre too.", "In reality the 5f states of U are much changed by spin–orbit coupling and by correlation, which are left out, so their figures are only a rough guide.", "Densities of states are of both spins, and are converged to about 5%, except beside narrow peaks and in dips. Those at the Fermi level are averaged over about 0.1 eV, so beside a steep edge they take in its tail.", "The rest of the states lies in shells that aren't named, such as most elements' outer s, or in no orbital, as between the atoms. Most metals' empty p shells aren't projected on, so their neighbours' counts and shares take in part of that weight.", "The d shell of U is wide enough to take in part of the neighbours' states, so its weight in the filled states and at the Fermi level can be too high.", "These states are calculated without spin–orbit coupling, which would split Os 5d.", "The remaining notes are on the crystal's structure and ground state.", "DFT can miss strong correlation in the 5f bands of uranium, so the real states at the Fermi level may be quite different."], "structure": {"cell": {"a": 4.005}, "sites": [["U", "1a", 0, 0, 0], ["Os", "3c", 0, 0.5, 0.5]], "relaxed_in": "r²SCAN", "starting_structure": "a calculated one from the Open Quantum Materials Database"}, "values": {"filled_shells": {"U 6d": {"electrons_per_atom": 3.4, "centre_eV": -3.58, "lower_mark_eV": -5.9, "upper_mark_eV": -0.9}, "U 5f": {"electrons_per_atom": 2.9, "centre_eV": -1.6, "lower_mark_eV": -3.9, "upper_mark_eV": -0.4}, "Os 5d": {"electrons_per_atom": 6.7, "centre_eV": -2.78, "lower_mark_eV": -5.2, "upper_mark_eV": -0.9}}, "states_at_the_fermi_level_per_eV_per_atom": 0.68, "mean_states_per_eV_per_atom_in_ranges_from_the_fermi_level": {"−1.5 to 0 eV": 1.3, "−0.3 to 0 eV": 0.84, "0 to 0.3 eV": 0.65, "0 to 1.5 eV": 0.95}, "shares_at_the_fermi_level_percent": {"Os 5d": 53, "U 5f": 25, "U 6d": 10, "the rest": 12}, "states_at_the_fermi_level_per_eV_per_atom_of_its_element": {"U 6d": 0.27, "U 5f": 0.67, "Os 5d": 0.48}}, "ground_state": {"method": "r²SCAN", "program": "our DFT code", "energy_above_hull_meV_per_atom": 0, "magnetic_order": "none"}, "notes_on_the_results": {"notes": ["Within 1.5 eV of the Fermi level the density of states, per eV and atom and averaged over about 0.1 eV, is highest (3.53) at the lower end of that range. Within 1.5 eV of the Fermi level it is lowest (0.49) at +0.85 eV."]}, "run_times": {"this_property": ["Our DFT code, r²SCAN single point with density of states (4 atoms, 9×9×9 k-mesh, 16×16×16 k-mesh for the density of states): 7 s on 4 vCPUs (AMD EPYC)."]}}